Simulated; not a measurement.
{"formula": "Bi3SbTe6", "space_group": "R-3m", "property": "core-level binding energy in X-ray photoemission", "of": {"line": "Bi 4f7/2"}, "method": {"name": "HSE06 without the valence electrons' spin–orbit coupling, with a core electron taken out of one atom in a supercell of 80 atoms, and the valence electrons relaxed (ΔSCF)", "program": "dft", "known_error": "In our tests without moments, this calculation in HSE06 put 15 measured lines of elements past Ti too low by 0.4 to 2.8 eV, so only differences between one element's crystals should be set against measurements."}, "notes": ["The hole leaves the supercell charged. The DFT code adds 0.06 eV for its periodic images, with the electrons' permittivity of 19.3 to 30.3 that it gives in r²SCAN.", "Counted from the valence band's top, an energy tells as much of that top as of the atom's charge, and a spectrum that is counted from the Fermi level would lie higher.", "If the valence band's top is mainly of the p states of Te, spin–orbit coupling would raise it, and the energy with it, by tenths of an eV.", "The energies are the calculation's own, with no measured line to set their scale. In the supercell, the DFT code's search for a lower state of the electrons was off. Satellites, vibrations and surfaces are left out.", "The remaining notes are on the crystal's structure and ground state.", "The ground state's band edges weren't searched for again with spin–orbit coupling, so its gap with that may be too wide. The ground state's two gaps alone don't show whether spin–orbit coupling has inverted the bands.", "Without spin–orbit coupling, the gap in r²SCAN+rVV10 of a compound of Pb, Bi or Po can be far wider than the real one, as it is in PbTe and Bi₂Te₃.", "With spin–orbit coupling a gap in r²SCAN+rVV10 is usually too narrow, unless the bands are inverted, so it needn't be nearer the real one than the gap without."], "values": {"binding_energy_from_the_valence_band_top_eV": 156.31, "counted_from": "the valence band's top"}, "structure": {"cell": {"a": 8.737, "c": 31.327}, "sites": [["Bi", "18h", 0.1659, 0.8341, 0.7316], ["Sb", "6c", 0, 0, 0.3972], ["Te", "3a", 0, 0, 0], ["Te", "6c", 0, 0, 0.2126], ["Te", "9e", 0.5, 0, 0], ["Te", "18h", 0.162, 0.838, 0.5481]], "relaxed_in": "r²SCAN+rVV10", "starting_structure": "an ordered model of a disordered alloy, made by putting other elements into a structure from the Materials Project or the Crystallography Open Database and relaxing it with the learned potential PET-OMat"}, "ground_state": {"method": "r²SCAN+rVV10", "program": "dft", "energy_above_hull_meV_per_atom": 0, "magnetic_order": "none"}, "notes_on_the_results": {"notes": ["The same calculation in plain r²SCAN gives 157.67 eV. Part of that difference is the core's own, and alike in all of the element's crystals."]}, "run_times": {"this_property": ["HSE06 single point (20 atoms, 16 k-points): 43 s on 16 vCPUs (AMD EPYC).", "r²SCAN DFPT permittivity and Born charges with their ground state (20 atoms, 4×4×4 k-mesh, further k-points of its own for the field's response): 7.1 min on 16 vCPUs (AMD EPYC).", "pydefect, image-charge correction: 2 s on 4 vCPUs (AMD EPYC).", "HSE06 ΔSCF core-level binding energy from a ground state and a spin-polarised core-hole run (80 atoms, 4 k-points): 3.1 h on 32 vCPUs (Intel Xeon).", "r²SCAN+rVV10 single point (20 atoms, 16 k-points): 10 s on 4 vCPUs (AMD EPYC).", "r²SCAN single point (20 atoms, 16 k-points): 24 s on 4 vCPUs (Intel Xeon).", "r²SCAN ΔSCF core-level binding energy from a ground state and a spin-polarised core-hole run (80 atoms, 4 k-points): 6.4 min on 16 vCPUs (AMD EPYC).", "Together these used 102 vCPU-hours."]}}